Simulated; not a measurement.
{"formula": "AgCuZnSiTe4", "space_group": "I-4", "property": "point defect", "of": {"defect": "Zn vacancy"}, "method": {"name": "HSE06 supercell at one k-point, with the atoms held where r²SCAN+rVV10 left them after a search in PBEsol, and corrected for its size", "program": "VASP 6.6.1, with our DFT code for the band gap and the permittivities, our DFT code for the step to the valence-band top, and pydefect 0.10.1 for the correction", "known_error": "This sort of defect wasn't checked systematically, but donors' levels deeper than 0.1 eV were 0.3 eV from measured ones on average, and anion vacancies' 0.5 eV. Any check of this hybrid's levels against measurement, here or in the notes, used r²SCAN's step from the supercell's highest filled level to the valence-band top. None was repeated with the hybrid's own step, which is used here. That step is calculated in our DFT code, and is taken to be the same in VASP."}, "notes": ["At a charge of 0 or above, the vacancy's holes can bond the anions around it in many ways. So further starting structures brought those anions together, or moved one towards the empty site. The most promising new structures, if any, were also relaxed in r²SCAN+rVV10, and count where it finds them clearly lower. A still lower one isn't ruled out.", "The remaining notes are on the crystal's structure and ground state.", "The ground state's two gaps alone don't show whether spin–orbit coupling has inverted the bands.", "r²SCAN+rVV10 puts Cu's and Ag's filled d levels too high, so such a compound's gap is typically 0.6 to 1.1 eV too narrow, and can close.", "With spin–orbit coupling a gap in r²SCAN+rVV10 is usually too narrow, unless the bands are inverted, so it needn't be nearer the real one than the gap without."], "caution": "Some of these results are doubtful; see the notes after them.", "structure": {"cell": {"a": 6.038, "c": 12.176}, "sites": [["Ag", "2a", 0, 0, 0], ["Cu", "2b", 0, 0, 0.5], ["Zn", "2c", 0, 0.5, 0.25], ["Si", "2d", 0, 0.5, 0.75], ["Te", "8g", 0.228, 0.2461, 0.6266]], "relaxed_in": "r²SCAN+rVV10", "starting_structure": "a calculated one from the Open Quantum Materials Database"}, "values": {"host_band_gap_eV": 0.98, "stable_charges": [0, -1, -2], "further_charges_may_be_stable": true, "transition_levels": [{"charges": "0/-1", "above_valence_band_eV": null, "below_conduction_band_eV": null}, {"charges": "-1/-2", "above_valence_band_eV": null, "below_conduction_band_eV": null}]}, "ground_state": {"method": "r²SCAN+rVV10", "program": "our DFT code", "energy_above_hull_meV_per_atom": 28, "magnetic_order": "none"}, "notes_on_the_results": {"notes": ["Charges from +2 to −2 were calculated, in a supercell of 48 atoms whose images lie 11.3 Å apart. There, at one mean-value k-point, away from Γ, VASP relaxed 19 defect structures with PBEsol, and then, with r²SCAN+rVV10, the best at each charge that the defect held. A relaxation stops, often at its first step in the second functional, once it is predicted to gain under 4 meV more in the first or 8 meV in the second, and that gain is counted. One that runs out of steps may have up to 50 meV left. The size correction (after Kumagai and Oba) uses a static permittivity of 11.1 to 11.9 by axis, from our DFT code's perturbation theory with r²SCAN. That functional gives this crystal a direct gap of only 0.48 eV, so the permittivity is a rough one, from a coarse k-mesh that avoids the points of high symmetry.", "VASP then ran HSE06 on three of the defect's structures and on the perfect cell, with the atoms held. Those are the states that were stable in r²SCAN or might become so, and the hybrid hasn't tested any other charge. The valence-band top is the perfect cell's highest level, moved by HSE06's own step from its k-point to the true top, and the gap of 1.0 eV is HSE06's by our DFT code. These values leave out spin–orbit coupling, which narrows the ground state's gap by 0.17 eV. The step from the perfect cell's highest filled level to the valence-band top is 0.35 eV, by two HSE06 runs in our DFT code on r²SCAN+rVV10's structures: the perfect supercell at its one k-point, and the crystal's own cell on a k-mesh. Having only one k-point shifts that level, usually downwards through the exact exchange, and counting the step from it cancels that error.", "A carrier is widely spread in the hybrid. In so small a cell its exchange with itself and the size correction then make its level too deep, so that isn't settled. In our tests such acceptors came out 0.15 to 0.35 eV deeper than measured.", "As the Fermi level rises through the gap, the defect's charge goes from 0 to −1, then −2. (0/−1) isn't settled: at a charge of 0, a further hole may well be held like the one before it, but this method can't show by how much. (−1/−2) isn't settled, and came out 0.26 eV above the valence-band top and 0.72 eV below the conduction-band bottom. It isn't known whether the defect can turn positive.", "Counting from the valence-band top, the study from r²SCAN+rVV10's energies, in the same gap, has (0/−1) not settled; (−1/−2) at 0.15 eV.", "At a charge of −2, its 4 nearest Te (at first 2.68 Å away) move about 0.15 Å inwards. At a charge of −1, with one unpaired electron and 46% of the atoms' spin on five Te and one Cu, its 4 nearest Te (at first 2.68 Å away) move about 0.15 Å inwards.", "At a charge of −1 a carrier has a wide orbital, which in so small a cell gains up to 0.10 eV too much by exchange with itself, so it may be bound that much less.", "These further numbers aren't settled. By HSE06's own states, at 0, −1 and −2, (0/−1) lies 0.07 eV inside the valence band. The energy of so spread a hole depends on the cell. At its one k-point, the perfect crystal's highest filled level lies 0.35 eV below the valence-band top, and the hole gains up to 0.10 eV by exchange with itself.", "The study in r²SCAN has these doubts, which the hybrid hasn't tested. With the Fermi level at the conduction-band bottom, Cu on Zn's site and a distant vacancy of Cu together cost 0.5 eV less, so there this vacancy may turn into such a pair."]}, "run_times": {"this_property": ["Our DFT code, r²SCAN single point, 2 runs (8 atoms): 7 s (4×4×4 k-mesh) and 31 s (200 k-points) on 4 vCPUs (Intel Xeon).", "Our DFT code, r²SCAN single point with band energies, 3 runs (8 atoms): from 6 s (5×5×5 k-mesh, bands at 3 k-points) to 46 s (5×5×5 k-mesh, bands at 97 k-points) on 4 vCPUs, summing to 63 s.", "Our DFT code, HSE06 single point with band energies (8 atoms, 75 k-points, bands at 2 k-points): 2.1 min on 16 vCPUs (AMD EPYC).", "Our DFT code, HSE06 single point (8 atoms, 75 k-points): 58 s on 16 vCPUs (AMD EPYC).", "Our DFT code, r²SCAN DFPT permittivity and Born charges with their ground state (8 atoms, 4×4×4 k-mesh): 3.7 min on 16 vCPUs (AMD EPYC).", "Our DFT code, r²SCAN DFPT Γ-point phonons with their ground state (8 atoms, 4×4×4 k-mesh): 13 min on 16 vCPUs (AMD EPYC).", "pydefect, finite-size charge corrections, 17 runs: 2 to 3 s each on 4 vCPUs (AMD EPYC), summing to 38 s.", "Our DFT code, HSE06 single point of the perfect supercell for the step to the valence-band top (48 atoms, 1 k-point): 16 s on 16 vCPUs (Intel Xeon).", "Our DFT code, HSE06 single point with band edges for the step to the valence-band top (8 atoms, 100 k-points): 26 s on 16 vCPUs (Intel Xeon).", "Its runs, timed or not, include those on the perfect crystal, and the semilocal search for the defect's structures."]}}